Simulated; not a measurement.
{"formula": "Ti2Ru5GeB2", "space_group": "P4/mbm", "property": "optical response and colour of a metal", "method": {"name": "r²SCAN", "program": "dft", "known_error": "In our tests on 21 metals, its reflectance near 633 nm missed the measured one by 4 percentage points in the median, but by 19 to 28 in copper, TiN and AuAl₂, and in an earlier test by 38 in VN."}, "notes": ["The spectrum is that of independent particles, without local fields or spin–orbit coupling. The free electrons' damping isn't calculated, but taken as 0.1 eV. The transitions between bands are smeared by 0.1 eV, and their lifetimes, which would smooth peaks and dips, are left out.", "A reflectance is a flat surface's at normal incidence, and the colour is that of its mirror reflection in daylight. They and ε are means over polarisations. The film is free-standing and has that mean ε, and the sunlight is AM1.5G. The sphere is far smaller than the wavelength, and a value for a range is a mean over photon energy.", "The lowest plasmon is taken as the first energy at which ε₁ rises through zero with an ε₂ under 2, or under 5 if that zero is sharp."], "values": {"unscreened_plasma_energy_of_free_electrons_eV": 3.35, "least_unscreened_plasma_energy_over_polarisations_eV": 2.06, "polarisation_of_plasmon_and_onset": "along c", "lowest_plasmon_eV": null, "interband_onset_eV": null, "reflectance_percent": {"450 nm": 52, "550 nm": 54, "633 nm": 55, "650 nm": 55}, "permittivity_at_633_nm": {"ε1": 17, "ε2": 29}, "interband_ε2": {"0.5 eV": 39, "0.75 eV": 21, "1 eV": 17, "1.25 eV": 13, "1.5 eV": 19, "2 eV": 29, "3 eV": 28, "5 eV": 11}, "colour_CIELAB": {"L*": 78, "a*": 1, "b*": 1, "C*": 2}, "sunlight_absorbed_by_an_opaque_piece_percent": 47, "daylight_through_a_10_nm_film_percent": 15, "width_of_hyperbolic_range_eV": 0.0, "absorption_of_a_small_sphere_in_water_um2_per_um3": {"400 to 700 nm": 7.7, "700 to 1350 nm": 3.5}, "mean_interband_ε2_from_800_to_2500_nm": 19}, "structure": {"cell": {"a": 9.15, "c": 2.972}, "sites": [["Ti", "4g", 0.1745, 0.6745, 0], ["Ru", "2c", 0, 0.5, 0.5], ["Ru", "8j", 0.0725, 0.2122, 0.5], ["Ge", "2a", 0, 0, 0], ["B", "4g", 0.3751, 0.8751, 0]], "relaxed_in": "r²SCAN", "starting_structure": "a calculated one from the Alexandria database"}, "ground_state": {"method": "r²SCAN", "program": "dft", "energy_above_hull_meV_per_atom": 0, "magnetic_order": "none"}, "notes_on_the_results": {"notes": ["The free electrons' plasma energy is 3.35 eV (2.1 across c and 5.0 along c). The plasmon is given for light polarised along c, where the crystal conducts best. That polarisation's ε₁ first rises through zero at 0.98 eV, but with an ε₂ of 8.7 that is too damped to count as a plasmon. That polarisation has no plasmon up to 24 eV.", "Up to 8 eV, the mean ε₂ of the transitions between bands has a local peak of 29 at 2.0 eV. For light polarised along c, the ε₂ of the transitions between bands is already over 1 at 0.3 eV, the lowest energy that is looked at, so no onset is given.", "At 633 nm, depending on the polarisation, it reflects 57% across c and 50% along c, a contrast of 6 points by the unrounded values.", "Between 0.5 and 5 eV, a small sphere of it in water absorbs with its most prominent peak at 0.96 eV, where its cross-section for each volume is 5.6 μm² per μm³ and ε is −1.2 + 9.0i for the polarisation that absorbs most. By 5 eV that cross-section has risen further, to 49. The sphere's plasmon needs ε₁ near −3.5 and a small ε₂.", "From 0.3 eV, the lowest energy that is looked at, to 0.97 eV, ε₁ is negative for one polarisation and positive for another, and that is the widest of several such stretches. But to count as hyperbolic it has to be larger in size than ε₂ in both, and no such range is 0.05 eV wide. Within that stretch it comes nearest at 0.88 eV, where ε is 13 + 27i across c and −6.8 + 9.8i along c."]}, "run_times": {"this_property": ["r²SCAN single point with independent-particle optics (20 atoms, 256 k-points, 276 bands, k·p interpolation between the k-points): 5.9 min on 4 vCPUs (Intel Xeon)."]}}